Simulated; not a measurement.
{"formula": "TeO2", "space_group": "Pbca", "property": "point defect", "of": {"defect": "Nd on Te's site"}, "method": {"name": "r²SCAN+rVV10 supercell at one k-point, searched from several starting structures in PBEsol, relaxed in VASP, given its energies by single points in our DFT code, corrected for its size, and set against HSE06's band edges, with the 4f electrons of Nd held in the core, as many as Nd³⁺ has", "program": "VASP 6.6.1 for the supercells' structures, with our DFT code for their energies, our DFT code for the band edges and the permittivity, and pydefect 0.10.1 for the correction", "known_error": "This sort of defect wasn't checked systematically, but donors' levels deeper than 0.1 eV were 0.4 eV from measured ones on average, and anion vacancies' 0.6 eV; any level at which the 4f shell of Nd gains or loses an electron is missing, and so is any charge that needs one; formation energies were 0.5 eV off for Schottky and Frenkel pairs, nearly all in halides, and a like calculation of neutral oxygen vacancies was 0.8 eV off. All those tests but the oxygen vacancies' had VASP's energies for the supercells, and not our DFT code's. The cells weren't relaxed again in our DFT code, which would usually change the energies only slightly."}, "notes": ["Charges from +1 to −1 were calculated, in a supercell of 96 atoms whose images lie 11.2 Å apart. There, at one mean-value k-point, away from Γ, VASP relaxed seven defect structures with PBEsol, and then, with r²SCAN+rVV10, the best at each charge that the defect held. A relaxation stops, often at its first step in the second functional, once it is predicted to gain under 4 meV more in the first or 8 meV in the second, and that gain is counted. One that runs out of steps may have up to 50 meV left. The size correction (after Kumagai and Oba) uses a static permittivity of 8 to 23 by axis.", "The 4f electrons of Nd are held in the core, so any band edge, level or trapping that they would bring is left out.", "This Nd has no valence electron left to give once the defect's charge is −1, so at +1 the further holes are on the host's atoms, some of which may have formed a new bond. Only the nearest neighbours are listed, so longer bonds may be left out. HSE06 often makes so wide a gap too narrow, by a few tenths of an eV or, in the widest, by over 2 eV, so levels may lie further from one edge or both than is given, and one just inside the true gap may be missed. The edges' error also passes into the formation energies of charged states, and of those with a shallow or localised carrier.", "The remaining notes are on the crystal's structure and ground state.", "A real form can lie above another if it is made at high pressure or temperature. DFT can also misrank two forms, as r²SCAN puts rutile above anatase, and hcp Co above bcc.", "The gap in r²SCAN+rVV10 is typically 20 to 30% too narrow, by our tests."], "values": {"host_band_gap_eV": 3.29, "stable_charges": null, "transition_levels": [{"charges": "+1/-1", "above_valence_band_eV": null, "below_conduction_band_eV": null}], "formation_energy_with_fermi_level_at_valence_band_top_eV": {"+1": null, "-1": 3.07}, "formation_energy_with_fermi_level_in_mid_gap_eV": 1.43, "growth_for_these_energies": {"favours_the_defect": "most", "chemical_potentials_from_elements_at_0_K_eV": {"Nd": -8.85, "Te": -1.14}, "in_equilibrium_with": ["O₂ gas at 1000 K and 1 bar", "solid Nd₂Te₄O₁₁ from the Materials Project"]}}, "structure": {"cell": {"a": 5.359, "b": 5.61, "c": 12.159}, "sites": [["Te", "8c", 0.0205, 0.123, 0.1177], ["O", "8c", 0.139, 0.1697, 0.9715], ["O", "8c", 0.2137, 0.0808, 0.6666]], "relaxed_in": "r²SCAN+rVV10", "starting_structure": "a measured one from the Crystallography Open Database"}, "ground_state": {"method": "r²SCAN+rVV10", "program": "our DFT code", "energy_above_hull_meV_per_atom": 7, "magnetic_order": "none"}, "notes_on_the_results": {"notes": ["Aligned by the mean electrostatic potential, HSE06's valence-band top lies 0.47 eV below r²SCAN+rVV10's, and its conduction-band bottom 0.28 eV above r²SCAN+rVV10's, whose gap is 2.55 eV with the supercell's settings. These values leave out spin–orbit coupling, which narrows the ground state's gap by 0.07 eV. Unless it is said below, a deep level stays put while those edges move, so its depth changes by that edge's shift.", "The formation energies and levels are from single points in our DFT code with r²SCAN+rVV10, at the same k-point, on the structures that VASP relaxed: the perfect cell's and the defect's at charges of +1, 0 and −1, and also as the trapped hole distorts it. The elements' energies are our DFT code's too, as the chemical potentials are. The structures, the spins, the orbitals that decide which states count and the relaxation that follows a capture are VASP's. So are r²SCAN's own gap and band edges above. Our DFT code holds the 4f electrons of Nd in the core too, with an f projector that was set by agreement with VASP.", "At a charge of −1, it has 7 O at 2.27 to 2.75 Å, where Te had 5 O at 1.91 to 2.59 Å, and lies 0.5 Å off the site. At a charge of +1, it has 6 O at 2.25 to 2.67 Å, where Te had 5 O at 1.91 to 2.59 Å (of which 1 O is now 3.02 Å away), and lies 0.6 Å off the site.", "The following capture's numbers are only for information, and aren't settled, since one of its two states is never stable. At a charge of 0 the defect can capture an electron from the conduction-band bottom, which frees 2.30 eV. The atoms then move, by 3.7 amu^½ Å in mass-weighted distance, and give 1.03 eV to phonons, so the emission peaks at 1.27 eV. Of that relaxation, 0.27 eV is the correction for the cell's size, mostly for the ions' polarisation beyond it. The motion and its forces are only those within the cell. By the forces that set off that motion, the phonons' mean energy is 60 meV, and so the Huang–Rhys factor is 17. That makes the band 0.59 eV wide at half its height in the cold, and 0.65 eV at 300 K. The two states' parabolas cross 0.39 eV up, which is the classical barrier to capture without light. Any error in HSE06's gap passes into these energies. This capture is at the level (0/−1), 0.99 eV above the valence-band top and 2.30 eV below the conduction-band bottom. That isn't among the levels above, since the state at a charge of 0 misses being stable by 0.02 eV where it comes nearest. In that state the hole traps itself. 25% of its orbital is on one Te, with 41% in all on three O and 6% on another Te nearby. The first Te's 5 bonds to O, of 1.91 to 2.29 Å, shorten by between 0.02 and 0.24 Å.", "With the Fermi level at the valence-band top, the formation energy is 2.08 eV at a charge of 0. By these runs that charge is never stable.", "O₂ is taken as no richer than at 1000 K and 1 bar, and all else is at 0 K. With the Fermi level less than 0.22 eV below the conduction-band bottom its energy is below zero, so it would form until it had pushed the Fermi level back.", "With two or more holes, this defect may have a lower structure than the search found, since two O atoms can then bond, and not every pair was tried. So the values that this is likeliest to change aren't given, and the others are for the structures that were found.", "The remaining notes are on the crystal's structure and ground state.", "The crystal lies 7 meV per atom above another structure of this formula, a measured one (COD 1530871) in space group P4_32_12, whose strongest bonds, judged by their lengths, form a three-dimensional network."]}, "run_times": {"this_property": ["Our DFT code, r²SCAN single point, 2 runs (24 atoms): 9 s (24 k-points) and 24 s (100 k-points) on 4 vCPUs (AMD EPYC).", "Our DFT code, r²SCAN single point with band energies (24 atoms, 24 k-points, bands at 70 k-points): 13 s on 16 vCPUs (AMD EPYC).", "Our DFT code, r²SCAN single point with band energies, 2 runs (24 atoms): 12 s (24 k-points, bands at 12 k-points) and 24 s (64 k-points, bands at 4 k-points) on 4 vCPUs (AMD EPYC).", "Our DFT code, HSE06 single point with band energies (24 atoms, 24 k-points, bands at 1 k-point): 91 s on 16 vCPUs (AMD EPYC).", "Our DFT code, r²SCAN DFPT Γ-point phonons, permittivity and Born charges with their ground state (24 atoms, 48 k-points, further k-points of its own for the field's response): 84 s on 16 vCPUs (AMD EPYC).", "pydefect, finite-size charge corrections, 15 runs: 2 to 5 s each on 4 vCPUs (AMD EPYC), summing to 46 s.", "Our DFT code, r²SCAN+rVV10 single point, 4 runs (96 atoms, 1 k-point): from 15 s (charged cell) to 34 s (spin-polarised) on 16 vCPUs (Intel Xeon), summing to 84 s.", "Our DFT code, r²SCAN+rVV10 single point (96 atoms, 1 k-point): 27 s on 4 vCPUs (Intel Xeon).", "Our DFT code, r²SCAN+rVV10 single point with band energies, 2 runs (24 atoms, 64 k-points): 16 s (bands at 4 k-points) and 25 s (bands at 14 k-points) on 4 vCPUs (Intel Xeon).", "Its runs, timed or not, include those on the perfect crystal, and any on an element, but not those behind its hull of competing phases."]}}